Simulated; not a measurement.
{"formula": "Sr2YNbO6", "space_group": "Pn-3", "property": "phonon spectrum", "method": {"name": "harmonic phonons by finite displacements in r²SCAN", "program": "Our DFT code for the forces and phonopy 4.13 for the interpolation, with our own scripts for the force constants and sums", "known_error": "In our tests of r²SCAN, 11 of 136 crystals with a measured structure had an imaginary mode, and in 7 crystals whose lowest mode was at 20i to 73i cm⁻¹, VASP's lay within 9 cm⁻¹ of it."}, "notes": ["The force constants are from frozen waves at 4 distinct wavevectors, on a superlattice that is at least 16 Å across.", "The LO–TO splitting is from Born charges and ε∞ found by perturbation theory in our DFT code with r²SCAN.", "The zone's boundary is listed only where a wave doubles the cell.", "The dispersion's lines are in the reciprocal axes of the conventional cell, and run from Γ up to the wave that doubles the primitive cell. A point with * is interpolated, which is least sure for the lowest branches, and can make a real mode imaginary. At ζ = 0 the longitudinal modes have their shift for that direction. Only the lowest and the highest modes are listed, and … stands for the rest.", "A negative frequency is an imaginary one.", "The remaining notes are on the crystal's structure and ground state.", "In a wide-gap oxide of Ti, V, Nb, Ta, Mo or W, the gap in r²SCAN is typically 0 to 15% below the measured edge of absorption, by our tests."], "caution": "Some of these results are doubtful; see the notes after them.", "structure": {"origin_choice": 2, "cell": {"a": 8.289}, "sites": [["Sr", "2a", 0.25, 0.25, 0.25], ["Sr", "6d", 0.25, 0.75, 0.75], ["Y", "4b", 0, 0, 0], ["Nb", "4c", 0.5, 0.5, 0.5], ["O", "24h", 0.0314, 0.5371, 0.7645]], "relaxed_in": "r²SCAN", "starting_structure": "a calculated one from the Materials Project"}, "values": {"has_imaginary_modes": true, "most_imaginary_frequency_cm-1": -77, "most_imaginary_at": "Γ", "highest_frequency_cm-1": 802, "optical_frequencies_at_gamma_cm-1": [-77, -77, -77, -55, -55, -55, 14, 14, 14, 35, 35, 45, 45, 45, 76, 76, 76, 91, 91, 91, 106, 106, 106, 118, 118, 118, 127, 127, 127, 131, 131, 131, 137, 139, 139, 159, 159, 159, 162, 162, 162, 180, 180, 180, 184, 190, 190, 190, 191, 191, 195, 195, 195, 240, 240, 240, 250, 250, 250, 252, 252, 252, 267, 267, 267, 273, 273, 273, 320, 320, 320, 321, 321, 321, 323, 368, 368, 368, 370, 370, 370, 374, 374, 374, 398, 403, 403, 403, 416, 448, 448, 450, 450, 512, 512, 512, 513, 513, 513, 522, 523, 523, 523, 526, 526, 557, 557, 559, 559, 559, 712, 712, 712, 786, 786, 786, 802], "frequencies_at_zone_boundary_cm-1": {"X": [-58, -58, -49, -49, -29, -29, 24, 24, 42, 42, 47, 47, 68, 68, 68, 68, 71, 71, 78, 78, 87, 87, 87, 87, 110, 110, 120, 120, 122, 122, 124, 124, 133, 133, 135, 135, 141, 141, 143, 143, 155, 155, 175, 175, 180, 180, 180, 180, 196, 196, 200, 200, 214, 214, 231, 231, 235, 235, 238, 238, 252, 252, 255, 255, 265, 265, 267, 267, 291, 291, 303, 303, 309, 309, 328, 328, 341, 341, 342, 342, 363, 363, 365, 365, 389, 389, 394, 394, 401, 401, 426, 426, 442, 442, 450, 450, 517, 517, 518, 518, 518, 518, 518, 518, 540, 540, 544, 544, 551, 551, 558, 558, 723, 723, 724, 724, 783, 783, 794, 794], "M": [-52, -52, -33, -33, -21, -21, 16, 16, 38, 38, 42, 42, 61, 61, 70, 70, 71, 71, 81, 81, 86, 86, 95, 95, 102, 102, 116, 116, 117, 117, 128, 128, 134, 134, 135, 135, 143, 143, 148, 148, 157, 157, 170, 170, 190, 190, 199, 199, 207, 207, 222, 222, 224, 224, 229, 229, 240, 240, 242, 242, 250, 250, 257, 257, 264, 264, 267, 267, 289, 289, 307, 307, 311, 311, 311, 311, 338, 338, 343, 343, 349, 349, 373, 373, 382, 382, 389, 389, 399, 399, 437, 437, 440, 440, 441, 441, 515, 515, 520, 520, 530, 530, 530, 530, 547, 547, 547, 547, 550, 550, 551, 551, 734, 734, 735, 735, 787, 787, 787, 787], "R": [-52, -52, -52, -33, -33, -33, 26, 26, 26, 47, 47, 47, 50, 50, 58, 66, 66, 66, 76, 80, 80, 80, 81, 81, 90, 90, 90, 102, 102, 102, 140, 140, 140, 141, 141, 141, 143, 143, 150, 150, 186, 201, 201, 201, 215, 215, 215, 218, 218, 218, 219, 220, 220, 220, 227, 227, 227, 227, 227, 244, 244, 244, 244, 244, 249, 264, 268, 268, 268, 306, 306, 306, 314, 314, 314, 338, 338, 338, 341, 341, 341, 349, 349, 382, 382, 385, 385, 385, 394, 396, 433, 433, 433, 441, 441, 441, 528, 528, 528, 530, 530, 534, 534, 534, 546, 546, 546, 546, 546, 549, 549, 549, 744, 746, 746, 746, 785, 785, 785, 785]}, "dispersion_cm-1": {"(ζ, 0, 0)": {"ζ = 0": [-77, -77, -77, -55, -55, -7, 0, 0, 0, 14, 14, 35, 35, 45, 45, 45, 54, 76, 76, 78, 91, 91, 93, 106, 106, 106, 118, 118, 126, "…", 559, 559, 559, 712, 712, 712, 724, 786, 786, 786, 802], "ζ = 1/4*": [-71, -68, -67, -46, -43, -38, 14, 16, 23, 25, 35, 39, 45, 49, 50, "…", 717, 725, 785, 785, 788, 800], "ζ = 1/2": [-58, -58, -49, -49, -29, -29, 24, 24, 42, 42, 47, 47, 68, 68, 68, 68, 71, 71, 78, 78, 87, 87, 87, 87, 110, 110, 120, 120, 122, 122, "…", 558, 558, 723, 723, 724, 724, 783, 783, 794, 794]}, "(ζ, ζ, 0)": {"ζ = 0": [-77, -77, -77, -55, -55, -7, 0, 0, 0, 14, 14, 35, 35, 45, 45, 45, 54, 76, 76, 78, 91, 91, 93, 106, 106, 106, 118, 118, 126, "…", 559, 559, 559, 712, 712, 712, 724, 786, 786, 786, 802], "ζ = 1/4*": [-70, -60, -57, -45, -36, -35, -27, 27, 30, 35, 38, 40, 41, 61, 68, "…", 725, 785, 787, 787, 798], "ζ = 1/2": [-52, -52, -33, -33, -21, -21, 16, 16, 38, 38, 42, 42, 61, 61, 70, 70, 71, 71, 81, 81, 86, 86, 95, 95, 102, 102, 116, 116, 117, 117, "…", 551, 551, 734, 734, 735, 735, 787, 787, 787, 787]}, "(ζ, ζ, ζ)": {"ζ = 0": [-77, -77, -77, -55, -55, -7, 0, 0, 0, 14, 14, 35, 35, 45, 45, 45, 54, 76, 76, 78, 91, 91, 93, 106, 106, 106, 118, 118, 126, "…", 559, 559, 559, 712, 712, 712, 724, 786, 786, 786, 802], "ζ = 1/4*": [-67, -54, -54, -38, -38, -29, -29, 8, 36, 36, 40, 43, 43, 55, 69, 75, 75, 80, 80, 86, 95, 95, 96, "…", 728, 728, 728, 786, 786, 786, 796], "ζ = 1/2": [-51, -51, -51, -33, -33, -33, 26, 26, 26, 47, 47, 47, 50, 50, 58, 66, 66, 66, 76, 80, 80, 80, 81, 81, 90, 90, 90, 102, 102, 102, 140, 140, 140, 141, 141, 141, 143, 143, "…", 549, 549, 549, 744, 746, 746, 746, 785, 785, 785, 785]}}, "density_of_states": {"bin_width_cm-1": 50, "percent_of_modes": [5, 10, 12, 8, 11, 7, 8, 8, 5, 0, 10, 3, 0, 0, 3, 3, 0], "percent_imaginary": 5.4}, "mean_frequency_cm-1": null, "zero_point_energy_meV_per_atom": null, "vibrational_entropy_J_per_K_mol_atoms": null, "isochoric_heat_capacity_J_per_K_mol_atoms": null}, "ground_state": {"method": "r²SCAN", "program": "our DFT code", "energy_above_hull_meV_per_atom": 24, "magnetic_order": "none"}, "notes_on_the_results": {"notes": ["There are imaginary modes at 4 of the 4 wavevectors that were calculated. The lowest calculated mode is 77i cm⁻¹ at Γ. It has 63% of its kinetic energy on O and 37% on Sr. O moves furthest. So the crystal would distort at 0 K, unless zero-point motion prevents it. Heat can make such a structure stable, which harmonic phonons can't show.", "The optical frequencies at Γ are without the shift of the longitudinal modes, which takes none above the highest.", "The sums over the modes don't count as values, since they need every mode to be real. With every imaginary mode, which is 5.4% of all, taken as a real one of the same size, the sums over the zone give a mean frequency of 287 cm⁻¹, a zero-point energy of 53.4 meV per atom, and at 298 K an entropy of 27.2 and a heat capacity of 20.5 J/(K·mol of atoms). The lowest gap in the spectrum runs from 451 to 512 cm⁻¹.", "The remaining notes are on the crystal's structure and ground state.", "The crystal lies 24 meV per atom above another structure of this formula, a measured one (COD 2100265) in space group P2_1/c."]}, "run_times": {"this_property": ["Our DFT code, r²SCAN single point (40 atoms, 16 k-points): 56 s on 4 vCPUs (Intel Xeon).", "Our DFT code, r²SCAN single point, 51 runs: from 8 s (40 atoms, 16 k-points) to 49 s (80 atoms, 8 k-points) on 16 vCPUs, summing to 18 min.", "Our DFT code, r²SCAN DFPT permittivity and Born charges with their ground state (40 atoms, 3×3×3 k-mesh, further k-points of its own for the field's response): 23 s on 16 vCPUs (AMD EPYC).", "phonopy, phonon spectrum and thermal properties from given force constants (40 atoms): 6 s on 4 vCPUs (AMD EPYC).", "phonopy, phonon density of states from given force constants (40 atoms): 3 s on 4 vCPUs (AMD EPYC).", "phonopy, phonon dispersion from given force constants (40 atoms): 2 s on 4 vCPUs (AMD EPYC).", "Together these used 5.1 vCPU-hours."]}}